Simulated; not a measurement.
{"formula": "Sr3LaV2O8", "space_group": "Amm2", "property": "refractive index and optical absorption", "method": {"name": "r²SCAN+U by independent particles, moved to HSE06's gap, without excitons, local fields, phonons or spin–orbit coupling", "program": "dft", "known_error": "We have no test on magnets, and in our tests on 54 other crystals with direct gaps over 1.2 eV, it missed the refractive index measured below the gap by 3% on average."}, "notes": ["HSE06 can hold up moments and open a false gap in a compound that is really a metal, as many with one d electron or a mixed valence are.", "The onsets share the error of HSE06's gap. In our tests on seven magnetic oxides of Ti or V, HSE06's gap was 0.9 to 2.2 eV wider than the measured one.", "The remaining notes are on the crystal's structure and ground state.", "In our tests on oxides, the gap in r²SCAN with a U missed measured ones by 0.5 eV on average, and was about as often too wide as too narrow.", "r²SCAN+U can choose the wrong magnetic order, or give one to a crystal that really has none."], "caution": "Some of these results are doubtful; see the notes after them.", "values": {"refractive_index_at_long_wavelengths": 2.44, "electronic_permittivity": 6.02, "refractive_index_at_589_nm": 1.44, "refractive_index_at_589_nm_by_polarisation": {"along a": 1.05, "along b": 1.11, "along c": 2.18}, "birefringence_at_long_wavelengths": 0.513, "birefringence_at_589_nm": 1.129, "abbe_number": null, "onset_of_direct_absorption_at_1_per_μm_eV": 1.76, "onset_above_band_gap_eV": 0.0, "onset_of_direct_absorption_at_10_per_μm_eV": 1.78, "direct_absorption_at_589_nm_per_μm": 36, "efficiency_of_an_ideal_solar_cell_0.5_μm_thick_by_direct_absorption_percent": 24.0}, "structure": {"cell": {"a": 5.45, "b": 5.446, "c": 12.6}, "sites": [["Sr", "2a", 0, 0, 0.0011], ["Sr", "2a", 0, 0, 0.288], ["Sr", "2b", 0.5, 0, 0.5], ["La", "2b", 0.5, 0, 0.7873], ["V", "2a", 0, 0, 0.6396], ["V", "2b", 0.5, 0, 0.1441], ["O", "2a", 0, 0, 0.4891], ["O", "2a", 0, 0, 0.8035], ["O", "2b", 0.5, 0, 0.3083], ["O", "2b", 0.5, 0, 0.9719], ["O", "8f", 0.2516, 0.2475, 0.6458]], "relaxed_in": "r²SCAN+U (U = 1 eV on V)", "starting_structure": "a guess, made by putting other elements into another crystal's structure, and relaxing or resizing it with learned potentials"}, "ground_state": {"method": "r²SCAN+U", "program": "dft", "energy_above_hull_meV_per_atom": 0, "magnetic_order": "antiferromagnetic", "kind_of_order_is_decided_in_this_method": false}, "notes_on_the_results": {"notes": ["Every transition is moved up by 1.08 eV, which makes the least direct gap 1.76 eV, as in HSE06. That is also its band gap.", "The transition across r²SCAN+U's least direct gap is weak: its Kane energy 2|p|²/m is 0.49 eV, as a mean over polarisations (0.99 along a, 0.47 along b and 0.00 along c). That is summed over the 2 transitions within about 0.03 eV of the lowest. No transition at that point up to 3.0 eV higher has a mean Kane energy of 1 eV. But absorption is strong just above that gap, so the transition across the least direct gap doesn't describe the edge.", "Some polarisation reaches 1 per μm at 1.76 eV, but from 2.49 to 2.80 eV none does, and only at 2.99 eV do they all. By axis, it is first reached at 1.76 eV along a, 1.76 eV along b and 2.99 eV along c. In between, the strongest absorption falls back to 0.27 per μm, at 2.54 eV.", "Up to 9 eV, the mean ε₂, smoothed by 0.1 eV, has peaks of 14 at 1.9 eV, 2.3 at 2.9 eV and 5.4 at 8.3 eV.", "Light of 589 nm lies above the direct gap, so the index there is the real part of a complex one, which we haven't tested and which can change fast with the wavelength. The mean index doesn't rise from 656 nm to 486, where it is 3.54 and 1.71, so it has no Abbe number.", "The mean indices, the absorption, its onsets and the efficiency are from n and k averaged over the three principal polarisations, whose permittivities are the eigenvalues of the complex tensor. The electronic permittivity is the mean of those eigenvalues in the static limit, and so needn't be the mean index squared. At 589 nm the three polarisations have indices of 1.05, 1.11 and 2.18, and coefficients 4πk/λ of 53, 54 and 0.21 per μm. Where the polarisations differ much, a real film or powder can be far from their mean, depending on its grains' size and orientation. Strong transitions at lower photon energies push at least one polarisation's ε₁ near or below zero there. Local fields and those transitions' lifetimes would move and weaken that resonance, so the values at this wavelength are only rough.", "Sunlight (AM1.5G) offers 20.8 mA/cm² above the band gap of 1.76 eV, of which a film 500 nm thick on a mirror, with no reflection at its front, absorbs 17.9. With only the radiative loss of a perfect absorber with that gap, a film's efficiency would be 24.0%. That is as uncertain as the absorption near the edge.", "The shift exceeds the gap that it corrects, so the strength of the absorption near the edge is uncertain. Where that absorption is strong, the index is uncertain too, even at long wavelengths. In a magnet one shift for all transitions is crude, and those within an ion's own shell, which colour many such crystals, are missing. r²SCAN+U misplaces the f levels of La, so the transitions from or to them are unreliable.", "The remaining notes are on the crystal's structure and ground state.", "The magnetic order is undecided, since the lowest states are too close to rank with confidence.", "The gap depends on the order: in r²SCAN+U and on the same k-points, another state, with a net moment of 3.0 μB per formula unit, has a gap that is 0.17 eV narrower."]}, "run_times": {"this_property": ["HSE06 single point with band energies (28 atoms, 18 k-points, bands at 9 k-points, spin-polarised): 3.2 min on 16 vCPUs (AMD EPYC).", "r²SCAN+U single point with independent-particle optics (28 atoms, 120 k-points, 60-point k-mesh for the optics, 271 bands, k·p interpolation between the k-points, spin-polarised): 3.7 min on 16 vCPUs (AMD EPYC).", "r²SCAN+U single point with independent-particle optics (28 atoms, 120 k-points, 1 k-point for the optics, 110 empty bands, spin-polarised): 2.8 min on 16 vCPUs (AMD EPYC).", "Together these used 2.6 vCPU-hours."]}}